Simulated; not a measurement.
{"formula": "V2MnRu", "space_group": "P4/mmm", "property": "magnetic moments under pressure", "method": {"name": "r²SCAN, from cells of slightly less and more volume with the shape and atoms relaxed, at 0 K", "program": "dft", "known_error": "In our tests of r²SCAN on three strongly magnetic metals, the net moment's fall with pressure was within 12% of the measured one in two of them, but three times too small in YFe₂, and in 29 crystals whose d ln m/d ln V was 1 or more, another meta-GGA found no magnetic order in half, and typically differed by a factor of two in the rest."}, "notes": ["r²SCAN can give V, Cr or Mn moments that are too large, or that the real metal lacks, and may then make it far too soft. In one test, on ten metals in which a third or more of the atoms were of those elements and had at least 1 μB, three bulk moduli were 24 to 43% below the measured ones, and the rest within 18%.", "The remaining notes are on the crystal's structure and ground state.", "r²SCAN can give a metal moments that are too large, or that the real one lacks, and can choose the wrong order."], "caution": "The crystal's structure or ground state is in some doubt; see the notes after the results.", "structure": {"cell": {"a": 2.985, "c": 5.984}, "sites": [["V", "2g", 0, 0, 0.2459], ["Mn", "1c", 0.5, 0.5, 0], ["Ru", "1d", 0.5, 0.5, 0.5]], "relaxed_in": "r²SCAN", "starting_structure": "a calculated one from the Open Quantum Materials Database"}, "values": {"log_moment_slope_with_log_volume": 2.96, "hydrostatic_bulk_modulus_GPa": 133}, "ground_state": {"method": "r²SCAN", "program": "dft", "energy_above_hull_meV_per_atom": 34, "magnetic_order": "ferrimagnetic"}, "notes_on_the_results": {"notes": ["With 2% less and more volume (steps of 0.02 in ln V), and the shape and atoms relaxed, in the same magnetic order, the pressure changes by +2.75 and −2.58 GPa, which is a bulk modulus of 133 GPa. Each 1% of volume changes a by 0.32% and c by 0.36%.", "The integral of the spin density's size, which is 1.70 μB per atom, changes by −6.24% when squeezed and by +5.62% when stretched, so d ln m/d ln V is 2.96. The net moment changes by +0.039 and −0.035 μB per formula unit.", "The remaining notes are on the crystal's structure and ground state.", "Learned potentials relaxed some other structures of this formula and put them higher, and DFT didn't calculate them, so one may still be lower."]}, "run_times": {"this_property": ["r²SCAN relaxation in a fixed cell, 7 runs (4 atoms, 3,872 k-points, spin-polarised): from 12 s (1 step) to 20 s (3 steps) on 16 vCPUs (AMD EPYC), summing to 1.8 min."]}}